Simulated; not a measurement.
{"formula": "AgSiTeO6", "space_group": "C2/c", "property": "electric field gradients and quadrupole couplings", "method": {"name": "r²SCAN", "program": "dft", "known_error": "In our tests on 74 crystals, none a known magnet or with a U, 83 quadrupole couplings lay typically 10% from the measured ones, but small ones can be far off, and in four salts with nearly degenerate d orbitals Fe's Mössbauer splittings were mostly 1.6 to 3 times too large."}, "notes": ["The gradients are for atoms at rest. Vzz is the tensor's principal value of largest size. A coupling is the size of eQVzz/h, for the isotope's tabulated quadrupole moment Q (Stone, IAEA, INDC(NDS)-0833, 2021). A site's number counts its element's sites in the structure's order.", "Spin–orbit coupling is left out, which can move the gradients at and beside Te. In our tests it moved some heavy elements' by next to nothing, and Bi's in Bi₂Se₃ by over half.", "The gradients are those of the magnetic state, whose order, uneven filling of the orbitals or slight distortion can give a site a gradient or an asymmetry that the structure's symmetry forbids. Where it makes a site's atoms differ, the largest is given. An NQR line leaves out the hyperfine field of that order, which would split it.", "The remaining notes are on the crystal's structure and ground state.", "r²SCAN can choose the wrong magnetic order, or give one to a crystal that really has none."], "caution": "Some of these results are doubtful; see the notes after them.", "values": {"sites": {"Ag": {"Vzz_1e21_V_per_m2": -14.3, "asymmetry": 0.23}, "Si": {"Vzz_1e21_V_per_m2": -2.04, "asymmetry": 0.31}, "Te": {"Vzz_1e21_V_per_m2": 7.86, "asymmetry": 0.12}, "O1": {"Vzz_1e21_V_per_m2": -11.8, "asymmetry": 0.52, "Vzz_axis": "at 82° to its shortest bond (to Si)", "isotope": "17O", "quadrupole_coupling_size_MHz": 7.28, "highest_NQR_line_MHz": 2.09}, "O2": {"Vzz_1e21_V_per_m2": -11.5, "asymmetry": 0.61, "Vzz_axis": "at 80° to its shortest bond (to Si)", "isotope": "17O", "quadrupole_coupling_size_MHz": 7.15, "highest_NQR_line_MHz": 2.02}, "O3": {"Vzz_1e21_V_per_m2": 11.0, "asymmetry": 0.84, "Vzz_axis": "at 61° to its shortest bond (to Si)", "isotope": "17O", "quadrupole_coupling_size_MHz": 6.78, "highest_NQR_line_MHz": 1.84}}}, "structure": {"cell": {"a": 4.928, "b": 8.588, "c": 9.678, "beta": 93.06}, "sites": [["Ag", "4a", 0, 0, 0], ["Si", "4e", 0, 0.3031, 0.25], ["Te", "4e", 0, 0.6387, 0.25], ["O", "8f", 0.1368, 0.4622, 0.3555], ["O", "8f", 0.1818, 0.1618, 0.3582], ["O", "8f", 0.216, 0.213, 0.8521]], "relaxed_in": "r²SCAN", "starting_structure": "a calculated one from the Alexandria database"}, "ground_state": {"method": "r²SCAN", "program": "dft", "energy_above_hull_meV_per_atom": 69, "magnetic_order": "antiferromagnetic", "kind_of_order_is_decided_in_this_method": false}, "notes_on_the_results": {"notes": ["By Löwdin's projections, O1's p orbital along the axis of Vzz holds 1.88 electrons, and the two across it 1.59 each on average; O2's p orbital along the axis of Vzz holds 1.88 electrons, and the two across it 1.59 each on average; O3's p orbital along the axis of Vzz holds 1.49 electrons, and the two across it 1.79 each on average. These counts move charge from anions to cations, so they compare only between sites with like neighbours, and to about 0.03 electron. In our tests such counts followed large changes of a gradient, but not always those of about 10%.", "Where the asymmetry is near 1, Vzz's sign and axis say little.", "The remaining notes are on the crystal's structure and ground state.", "The crystal's relaxation began in space group P-31c with 18 atoms in the primitive cell, and didn't keep that symmetry.", "The magnetic order is undecided, since the states that were compared may fill their orbitals differently.", "Against the structure on which the magnetic orders were first compared, the lowest one's relaxation strains the crystal by up to 3.0% and shifts atoms by up to 0.28 Å.", "Without a U, the gap in r²SCAN of a compound with moments on an open d shell can be several times too narrow."]}, "run_times": {"this_property": ["r²SCAN single point with electric field gradients (36 atoms, 384 k-points, spin-polarised): 2.4 min on 16 vCPUs (AMD EPYC).", "r²SCAN single point (36 atoms, 384 k-points, spin-polarised): 3.5 min on 16 vCPUs (AMD EPYC).", "Together these used 95 vCPU-minutes."]}}